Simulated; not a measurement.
{"formula": "Fe5Pd5Pt2", "space_group": "C2/m", "property": "relaxed structure and formation energy", "method": {"name": "r²SCAN", "program": "dft", "known_error": "On magnetic metals in our tests, it missed measured formation enthalpies by 0.08 eV per atom and volumes by 2% on average. Its competing phases and elements may have used any of our builds. Put on one zero, their energies agreed within 0.13 meV per atom in nine of ten, but about one magnetic run in fifty ended in another state."}, "notes": ["A learned potential took the relaxation's first steps, and DFT finished it. No distortion of lower symmetry was looked for, except any that an order of spins or orbitals brings, so the crystal may be unstable against one.", "The values with spin–orbit coupling rest on a further run, with no atom moved and the spins started along c. All the others leave it out.", "The hull is built from a list of measured and predicted phases of these elements, in the same method. Most of those were relaxed by a learned potential and then loosely by DFT, which in a few left the potential's cell as it was.", "In our tests the cohesive energies of 22 transition metals missed by 0.4 eV per atom on average, and a compound carries its elements' errors in proportion.", "The states at the Fermi level are averaged over about 0.1 eV.", "A label such as Fe1 counts that element's sites, in the structure's order.", "The formation energy is relative to ferromagnetic bcc Fe, fcc Pd (ferromagnetic in r²SCAN, unlike the real metal; the moments lower that metal by about 10 meV per Pd atom) and fcc Pt.", "Our list of phases has no other structure of this formula, so none was compared.", "r²SCAN puts the magnetic metals Cr, Fe and Co too low in energy beside many of their compounds, so one that has been made can seem unstable, most of all where that element is among its competing phases. In our tests, the formation energies of CoSb, Co₂P, Zr₂Co, HfCo₂, FeGe, FeSi and Cr₃Si lay about 0.1 to 0.2 eV per atom above measured ones, but those of Pt's alloys with Cr or Fe (CrPt₃, FePt, FePt₃ and Fe₃Pt) lay about as far below.", "r²SCAN can give a metal moments that are too large, or that the real one lacks, and can choose the wrong order."], "values": {"formation_energy_eV_per_atom": -0.154, "energy_above_hull_meV_per_atom": 64, "cohesive_energy_eV_per_atom": 4.75, "band_gap_eV": 0.0, "states_at_fermi_level_per_eV_per_atom": 0.6, "unenhanced_sommerfeld_coefficient_mJ_per_K2_per_mol_of_atoms": 1.41, "density_g_per_cm3": 11.76, "volume_Å3_per_atom": 14.13, "magnetic_order": "ferromagnetic", "kind_of_order_is_decided_in_this_method": true, "net_moment_μB_per_formula_unit": 18.15, "formation_energy_with_spin_orbit_eV_per_atom": -0.147, "band_gap_with_spin_orbit_eV": 0.0, "states_at_fermi_level_with_spin_orbit_per_eV_per_atom": 0.61, "dimensions_of_bonding": 3, "is_polar": false, "nearest_neighbours_Å": {"Fe–Fe": 2.46, "Fe–Pt": 2.51, "Fe–Pd": 2.57}, "neighbours": {"Fe1": "4 Fe (2 at 2.46 and 2 at 2.54 Å) and 4 Pd at 2.60 Å", "Fe2": "2 Fe at 2.46 and 2.88 Å, 2 Pt at 2.51 and 2.58 Å and 7 Pd (5 at 2.57 to 2.69 and 2 at 3.07 Å)", "Fe3": "2 Fe at 2.54 and 2.88 Å, 3 Pt (2 at 2.55 and 1 at 2.65 Å) and 7 Pd at 2.67 to 2.94 Å [distorted anticuboctahedron]", "Pd1": "6 Fe (4 at 2.69 and 2 at 2.81 Å), 4 Pd (2 at 2.73 and 2 at 2.83 Å) and 4 Pt at 2.98 Å", "Pd2": "6 Fe at 2.57 to 2.75 Å, 5 Pd (1 at 2.77, 1 at 2.83 and 3 at 2.84 Å) and 1 Pt at 2.81 Å [anticuboctahedron]", "Pd3": "7 Fe at 2.60 to 3.07 Å, 4 Pd at 2.73 to 2.84 Å and 3 Pt at 2.76 Å", "Pt": "5 Fe at 2.51 to 2.65 Å and 6 Pd (3 at 2.76, 1 at 2.81 and 2 at 2.98 Å)"}, "shortest_distances_of_other_pairs_Å": {"Pt–Pt": 3.46}, "lowest_mixture_of_other_formulas": [{"formula": "FePd2", "space_group": "I4/mmm", "share_of_atoms": 0.5, "formation_energy_eV_per_atom": -0.161, "structure_is_from": "Alexandria"}, {"formula": "Fe2PdPt", "space_group": "Cmmm", "share_of_atoms": 0.333, "formation_energy_eV_per_atom": -0.242, "structure_is_from": "Alexandria"}, {"formula": "FePt", "space_group": "P4/mmm", "share_of_atoms": 0.167, "formation_energy_eV_per_atom": -0.341, "structure_is_from": "the Materials Project"}], "energy_above_that_mixture_meV_per_atom": 64}, "structure": {"cell": {"a": 12.401, "b": 4.4, "c": 7.26, "beta": 121.1}, "sites": [["Fe", "2a", 0, 0, 0], ["Fe", "4i", 0.0776, 0, 0.3876], ["Fe", "4i", 0.2389, 0, 0.2108], ["Pd", "2d", 0, 0.5, 0.5], ["Pd", "4i", 0.3207, 0, 0.6309], ["Pd", "4i", 0.4157, 0, 0.0701], ["Pt", "4i", 0.1581, 0, 0.7935]], "relaxed_in": "r²SCAN", "before_relaxation": {"source": "a calculated one from the Alexandria database", "space_group": "C2/m", "cell": {"a": 12.438, "b": 4.427, "c": 7.28, "beta": 120.59}, "sites": [["Fe", "2a", 0, 0, 0], ["Fe", "4i", 0.0771, 0, 0.3839], ["Fe", "4i", 0.2364, 0, 0.206], ["Pd", "2d", 0, 0.5, 0.5], ["Pd", "4i", 0.3199, 0, 0.63], ["Pd", "4i", 0.4147, 0, 0.0692], ["Pt", "4i", 0.1568, 0, 0.7896]]}}, "run_times": {"relaxation_and_ground_state": ["The learned potential PET-OMat, first guess at the structure, which DFT may not use (12 atoms): 12 s on 4 vCPUs (AMD EPYC).", "r²SCAN single point, 2 runs (12 atoms): 22 s (192 k-points, light settings) and 24 s (72 k-points, spin-polarised) on 4 vCPUs (Intel Xeon).", "r²SCAN single point, 35 runs (spin-polarised): from 9 s (12 atoms, 192 k-points, light settings) to 97 s (24 atoms, 120 k-points, light settings) on 16 vCPUs, summing to 21 min.", "r²SCAN relaxation, 3 runs (spin-polarised): from 18 s (12 atoms, 225 k-points, 5 steps) to 4.5 min (24 atoms, 135 k-points, 6 steps) on 16 vCPUs, summing to 5.6 min.", "r²SCAN single point with band energies, 2 runs (12 atoms, 576 k-points, bands at 181 k-points, spin-polarised): 57 s to 1.9 min each on 16 vCPUs (Intel Xeon).", "r²SCAN single point with density of states (12 atoms, 108 k-points, 864-point k-mesh for the density of states, spin-polarised): 29 s on 16 vCPUs (Intel Xeon).", "r²SCAN+SOC single point with density of states (12 atoms, 108 k-points, 864-point k-mesh for the density of states): 1.9 min on 16 vCPUs (Intel Xeon).", "Together these used 8.4 vCPU-hours."]}}